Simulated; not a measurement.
{"material": "amorphous Ga₈₇Sn₁₃ oxide", "nominal_atomic_percent": {"Ga": 33.92, "O": 61.01, "Sn": 5.07}, "how_its_cells_were_made": "The learned potential PET-MAD-S 1.6 cooled 6 melts of about 100 atoms (starting temperature 2800 to 3200 K) at 63 to 71 K/ps, with its pressure corrected to DFT's, to 45% of their starting temperature, and then to 300 K in a few ps. VASP, in r²SCAN+rVV10 without spin, then relaxed each glass's atoms and volume at 0 K. Springs kept the hot anions from pairing. So fast a quench leaves more disorder than a real glass has, and the composition may really crystallise or unmix.", "cell": "Number 5 of 6. One cell's values scatter about the glass's.", "atoms_in_the_cell": {"Ga": 34, "O": 61, "Sn": 5}, "structure": {"method": "A learned potential's quench, last relaxed in r²SCAN+rVV10 by our DFT code.", "cubic_cell_side_angstrom": 10.623, "positions_angstrom": {"Ga": [[0.84, 4.0, 2.03], [7.49, 5.84, 8.71], [2.33, 8.11, 7.19], [6.22, 9.04, 1.2], [2.6, 6.48, 4.06], [1.19, 0.42, 6.86], [9.04, 7.61, 0.22], [8.18, 5.04, 2.4], [5.92, 5.98, 0.91], [0.47, 2.77, 9.43], [0.7, 8.27, 2.16], [9.45, 2.4, 2.97], [9.33, 2.76, 6.64], [6.76, 2.2, 4.51], [4.34, 10.57, 7.65], [5.04, 1.16, 10.27], [3.12, 2.68, 7.98], [5.89, 9.5, 4.49], [7.78, 2.39, 8.92], [5.7, 3.95, 7.02], [4.13, 5.67, 9.25], [3.58, 2.2, 5.31], [2.66, 9.73, 4.4], [8.41, 0.29, 6.07], [1.31, 4.61, 6.58], [6.1, 5.88, 4.43], [3.17, 7.79, 0.87], [7.22, 1.89, 1.29], [7.43, 9.88, 9.05], [2.34, 0.46, 0.05], [4.54, 1.03, 2.54], [9.82, 10.52, 0.03], [8.6, 9.87, 2.88], [10.5, 8.76, 4.88]], "O": [[9.73, 9.24, 1.49], [5.19, 9.46, 6.43], [6.06, 2.16, 2.76], [2.42, 0.65, 5.42], [9.08, 9.88, 4.61], [8.35, 3.34, 1.66], [8.61, 0.9, 2.08], [2.79, 8.08, 5.31], [3.89, 7.06, 7.81], [5.52, 3.24, 5.32], [7.96, 5.55, 4.22], [6.42, 2.42, 10.28], [5.9, 6.1, 9.67], [2.42, 7.56, 2.54], [5.0, 7.68, 1.15], [2.65, 9.84, 7.8], [5.67, 10.45, 9.0], [1.41, 1.93, 8.01], [2.23, 9.34, 0.58], [6.0, 7.7, 4.85], [0.17, 6.99, 0.73], [9.5, 3.02, 8.62], [4.21, 5.6, 4.14], [2.76, 6.47, 10.23], [0.51, 9.26, 6.59], [1.05, 9.6, 3.56], [8.33, 0.71, 9.89], [10.29, 7.46, 3.54], [6.96, 9.1, 2.87], [7.32, 7.46, 7.85], [0.56, 2.31, 2.6], [6.14, 5.09, 2.63], [4.32, 10.14, 3.61], [7.45, 8.7, 10.5], [4.34, 4.05, 8.36], [7.69, 1.84, 7.08], [4.5, 4.72, 0.73], [10.13, 1.13, 6.33], [0.94, 7.2, 8.1], [7.2, 4.12, 8.14], [3.63, 2.45, 3.5], [3.47, 1.21, 9.29], [10.13, 4.33, 6.15], [9.51, 7.34, 5.97], [10.02, 4.79, 2.95], [1.29, 5.88, 5.23], [0.61, 1.08, 10.46], [0.65, 4.12, 0.15], [8.56, 2.57, 4.59], [5.8, 0.21, 1.11], [6.81, 0.41, 4.97], [3.57, 1.43, 1.06], [8.35, 9.69, 7.46], [9.25, 6.39, 9.2], [1.45, 4.52, 8.42], [2.7, 3.5, 6.23], [9.86, 8.97, 9.58], [2.27, 4.89, 2.67], [7.84, 6.35, 1.1], [4.39, 1.66, 6.95], [5.91, 5.63, 6.32]], "Sn": [[5.6, 7.55, 6.84], [9.69, 8.11, 7.77], [4.15, 4.22, 2.63], [0.82, 5.94, 9.74], [9.89, 5.82, 4.7]]}}, "density": {"method": "The volume that VASP's r²SCAN+rVV10 gave after the learned potential's quench.", "known_error": "It was 4% from the measured density (root mean square) in 45 oxide glasses and dense films.", "g_per_cm3": 5.46}, "thermal_conductivity": {"method": "Calculated by the harmonic theory of Allen and Feldman, in r²SCAN+rVV10 without spin, by our plane-wave PAW DFT code. That relaxed the cell's atoms again at its volume, to 0.003 eV/Å, and found its force constants by perturbation theory, at 500 eV and Γ. They were interpolated to 4×4×4 wavevectors, with the long-ranged forces of the Born charges. A mode's diffusivity sums its couplings to the others by the heat flux, and we gave that sum's delta function a Gaussian's standard deviation of 1.1 meV, which is four spacings of the lower half of the modes. The modes have Bose–Einstein statistics, and the structure is frozen at every temperature. Anharmonicity, the long free paths of sound waves, any electrons' heat and a film's interfaces are left out.", "known_error": "It usually reads low, and it failed its check on films. For about 55 bulk oxide glasses at room temperature, it gave a median 0.8 of the measured value, and 0.65 to 1.1 for eight in ten. About a quarter of those were measured as diffusivities, which we multiplied by our own heat capacities. For 19 oxide and nitride films the median was 0.8 too, but that range was 0.5 to 1.6, and it predicted the changes between one laboratory's films no better than assuming none. In–Zn and In–Ga–Zn oxides read 0.45 to 0.75, and no oxide of Hf or Zr could be checked. Other temperatures are nearly unchecked, and the cold values can be much lower still, as Si₃N₄'s was at 100 K.", "cautions": ["Some of these results are doubtful; see the notes after them."], "at_300_k_w_per_m_k": 0.904, "along_x_y_and_z_at_300_k_w_per_m_k": [0.9, 0.888, 0.925], "by_temperature_w_per_m_k": {"100 K": 0.485, "150 K": 0.656, "200 K": 0.771, "250 K": 0.849, "300 K": 0.904, "400 K": 0.972, "500 K": 1.01, "600 K": 1.03}, "notes_on_the_results": {"cautions": ["In this cell, the Bragg reflections are near or over our limit for a glass, so there may be some crystalline order.", "In this cell, some interpolated modes away from Γ are imaginary, and are left out."]}}, "dielectric_response": {"method": "Perturbation theory in r²SCAN+rVV10 by our DFT code, on a shifted 2×2×2 mesh, with the ions' part from the harmonic modes at Γ. One soft mode can dominate that part in a cell.", "known_error": "These weren't themselves checked against measurements. In 356 oxide cells both constants were a median 2% above those of a method in VASP, whose static constant erred by about 25% against measured oxides. That one was 1.6 to 1.8 times too high for five of nine films with much La or Zr, and only 0.4 to 0.6 of the four highest measured constants, those of Nb₂O₅, SrTa₂O₆, LaLuO₃ and a bismuth borate.", "electronic_dielectric_constant": 3.69, "static_dielectric_constant": 12.2, "mean_born_charges_e": {"Ga": 2.99, "O": -2.0, "Sn": 4.02}}, "run_times": ["r²SCAN+rVV10 relaxation, perturbation theory with a field and Allen–Feldman sums in our DFT code (100 atoms): 638 s on 16 vCPUs (AMD EPYC)."]}